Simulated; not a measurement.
{"formula": "Ti6FePd", "space_group": "C2/m", "property": "relaxed structure and formation energy", "method": {"name": "r²SCAN", "program": "dft", "known_error": "On alloys and other crystals with few anions or none in our tests, it missed measured formation enthalpies by 0.05 eV per atom and volumes by 1.5% on average. Its competing phases and elements may have used any of our builds. Put on one zero, their energies agreed within 0.13 meV per atom in nine of ten, but about one magnetic run in fifty ended in another state."}, "notes": ["A learned potential took the relaxation's first steps, and DFT finished it. No distortion of lower symmetry was looked for, except any that an order of spins or orbitals brings, so the crystal may be unstable against one.", "The hull is built from a list of measured and predicted phases of these elements, in the same method. Most of those were relaxed by a learned potential and then loosely by DFT, which in a few left the potential's cell as it was.", "In our tests the cohesive energies of 22 transition metals missed by 0.4 eV per atom on average, and a compound carries its elements' errors in proportion.", "The states at the Fermi level are averaged over about 0.1 eV.", "A label such as Ti1 counts that element's sites, in the structure's order.", "The formation energy is relative to ω-Ti (lower in r²SCAN than its usual form), ferromagnetic bcc Fe and fcc Pd (ferromagnetic in r²SCAN, unlike the real metal; the moments lower that metal by about 10 meV per Pd atom).", "Our list of phases has no other structure of this formula, so none was compared.", "r²SCAN puts the magnetic metals Cr, Fe and Co too low in energy beside many of their compounds, so one that has been made can seem unstable, most of all where that element is among its competing phases. In our tests, the formation energies of CoSb, Co₂P, Zr₂Co, HfCo₂, FeGe, FeSi and Cr₃Si lay about 0.1 to 0.2 eV per atom above measured ones, but those of Pt's alloys with Cr or Fe (CrPt₃, FePt, FePt₃ and Fe₃Pt) lay about as far below."], "structure": {"cell": {"a": 5.526, "b": 8.701, "c": 5.255, "beta": 99.78}, "sites": [["Ti", "4i", 0.2456, 0, 0.4127], ["Ti", "8j", 0.1315, 0.2123, 0.756], ["Fe", "2a", 0, 0, 0], ["Pd", "2b", 0, 0.5, 0]], "relaxed_in": "r²SCAN", "before_relaxation": {"source": "a calculated one from the Alexandria database", "space_group": "C2/m", "cell": {"a": 5.584, "b": 8.752, "c": 5.219, "beta": 99.78}, "sites": [["Ti", "4i", 0.243, 0, 0.4241], ["Ti", "8j", 0.1232, 0.2182, 0.7566], ["Fe", "2a", 0, 0, 0], ["Pd", "2b", 0, 0.5, 0]]}}, "values": {"formation_energy_eV_per_atom": -0.121, "energy_above_hull_meV_per_atom": 107, "cohesive_energy_eV_per_atom": 4.73, "band_gap_eV": 0.0, "states_at_fermi_level_per_eV_per_atom": 0.81, "unenhanced_sommerfeld_coefficient_mJ_per_K2_per_mol_of_atoms": 1.9, "density_g_per_cm3": 5.99, "volume_Å3_per_atom": 15.56, "magnetic_order": "none", "dimensions_of_bonding": 3, "is_polar": false, "nearest_neighbours_Å": {"Ti–Fe": 2.35, "Fe–Pd": 2.76}, "neighbours": {"Ti1": "1 Fe at 2.35 Å, 8 Ti at 2.73 to 3.01 Å and 2 Pd at 2.78 and 3.17 Å", "Ti2": "1 Fe at 2.43 Å, 9 Ti at 2.73 to 3.25 Å and 2 Pd at 2.88 and 2.96 Å", "Fe": "6 Ti (2 at 2.35 and 4 at 2.43 Å) and 2 Pd at 2.76 Å", "Pd": "2 Fe at 2.76 Å and 12 Ti at 2.78 to 3.17 Å"}, "lowest_mixture_of_other_formulas": [{"formula": "Ti3Pd", "space_group": "Pm-3n", "share_of_atoms": 0.5, "formation_energy_eV_per_atom": -0.342, "structure_is_from": "the Materials Project"}, {"formula": "TiFe", "space_group": "Pm-3m", "share_of_atoms": 0.25, "formation_energy_eV_per_atom": -0.228, "structure_is_from": "the Materials Project"}, {"formula": "Ti", "share_of_atoms": 0.25}], "energy_above_that_mixture_meV_per_atom": 107}, "notes_on_the_results": {"notes": ["No lower state came from starting with parallel or opposed spins. The first, coarse run had moments, which died in the relaxation."]}, "run_times": {"relaxation_and_ground_state": ["The learned potential PET-OMat, first guess at the structure, which DFT may not use (8 atoms): 12 s on 4 vCPUs (AMD EPYC).", "r²SCAN single point, 21 runs (8 atoms): from 10 s (300 k-points, light settings) to 73 s (240 k-points, spin-polarised, light settings) on 4 vCPUs (Intel Xeon), summing to 12 min.", "r²SCAN single point, 11 runs: from 17 s (8 atoms, 672 k-points) to 67 s (16 atoms, 150 k-points, spin-polarised, light settings) on 16 vCPUs (Intel Xeon), summing to 6.4 min.", "r²SCAN relaxation, 8 runs (spin-polarised): from 48 s (8 atoms, 7×7×7 k-mesh, 8 steps) to 2.0 min (16 atoms, 150 k-points, 8 steps) on 16 vCPUs (Intel Xeon), summing to 8.6 min.", "r²SCAN single point with band energies (8 atoms, 336 k-points, bands at 526 k-points): 23 s on 16 vCPUs (Intel Xeon).", "Together these used 4.9 vCPU-hours."]}}